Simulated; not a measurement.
{"formula": "C6H14Cl2N2O2Zn", "space_group": "P-1", "property": "spin–orbit splittings at the band edges", "method": {"name": "r²SCAN with spin–orbit coupling", "program": "dft", "known_error": "In our tests on 11 semiconductors with no atom heavier than tellurium, r²SCAN's split-off energies were typically 5% under the measured ones (in Carrier and Wei, arXiv:cond-mat/0403409), while its gaps are usually too narrow, and its spin splittings have had only one test against measurement (Sakano et al., arXiv:1205.3005)."}, "notes": ["The bands, and so the gap, were made self-consistent with spin–orbit coupling, with no atom moved.", "The crystal has an inversion, which with time reversal keeps every level twofold, so no band's spins are split.", "Coordinates of k are in the reciprocal axes of the conventional cell.", "The remaining notes are on the crystal's structure and ground state.", "In a crystal of molecules, the gap in r²SCAN+rVV10 was typically 35 to 45% narrower than by G₀W₀ in our tests."], "structure": {"cell": {"a": 7.084, "b": 8.502, "c": 10.498, "alpha": 87.29, "beta": 71.55, "gamma": 67.73}, "sites": [["N", "2i", 0.0088, 0.0694, 0.2286], ["N", "2i", 0.1916, 0.5235, 0.7248], ["H", "2i", 0.0359, 0.2297, 0.7895], ["H", "2i", 0.0029, 0.676, 0.9565], ["H", "2i", 0.2185, 0.4183, 0.5611], ["H", "2i", 0.1973, 0.5267, 1.0221], ["H", "2i", 0.2787, 0.0045, 0.0928], ["H", "2i", 0.1919, 0.0877, 0.8792], ["H", "2i", 0.3209, 0.1342, 0.7149], ["H", "2i", 0.2416, 0.7056, 0.9489], ["H", "2i", 0.3016, 0.7564, 0.5684], ["H", "2i", 0.3586, 0.94, 0.5194], ["H", "2i", 0.423, 0.6097, 0.1349], ["H", "2i", 0.3769, 0.5636, 0.3071], ["H", "2i", 0.4833, 0.8072, 0.6274], ["H", "2i", 0.45, 0.7358, 0.2533], ["Zn", "2i", 0.0684, 0.2682, 0.2822], ["C", "2i", 0.1576, 0.968, 0.7206], ["C", "2i", 0.1791, 0.114, 0.7787], ["C", "2i", 0.1745, 0.611, 0.9415], ["C", "2i", 0.2932, 0.508, 0.81], ["C", "2i", 0.3336, 0.8597, 0.6025], ["C", "2i", 0.4764, 0.6065, 0.2216], ["O", "2i", 0.1626, 0.9619, 0.1164], ["O", "2i", 0.3201, 0.4251, 0.6038], ["Cl", "2i", 0.0585, 0.2719, 0.4952], ["Cl", "2i", 0.3846, 0.2185, 0.1207]], "relaxed_in": "r²SCAN+rVV10", "starting_structure": "a measured one from the Crystallography Open Database"}, "values": {"r²SCAN_gap_without_the_coupling_eV": 4.7, "r²SCAN_gap_with_the_coupling_eV": 4.7, "valence_top_at": "near k = (0.12, 0.46, 0.21)", "conduction_bottom_at": "zone-boundary point k = (0.5, 0.5, 0)", "valence_spin_splitting_meV": 0, "valence_spin_splitting_coefficient_α_eV_Å": 0, "conduction_spin_splitting_meV": 0, "conduction_spin_splitting_coefficient_α_eV_Å": 0}, "ground_state": {"method": "r²SCAN+rVV10", "program": "dft", "energy_above_hull_meV_per_atom": 249, "magnetic_order": "none"}, "notes_on_the_results": {"notes": ["Without the coupling, neither edge is a threefold level that lies clear of the other bands, so no split-off energy is given.", "The remaining notes are on the crystal's structure and ground state.", "Its volume ends 8% smaller than in the measured structure from which it began. The calculation leaves out thermal and zero-point expansion."]}, "run_times": {"this_property": ["r²SCAN single point, 2 runs (54 atoms): 11 s (18 k-points) and 15 s (90 k-points) on 16 vCPUs.", "r²SCAN single point with band energies, 2 runs (54 atoms, 18 k-points): 16 s (bands at 38 k-points) and 26 s (bands at 94 k-points) on 16 vCPUs (Intel Xeon).", "r²SCAN+SOC single point with band energies (54 atoms, 18 k-points, with a search for the band edges over many further k-points): 26 s on 16 vCPUs (AMD EPYC).", "Together these used 25 vCPU-minutes."]}}